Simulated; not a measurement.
{"material": "amorphous Pr₁O₁.₂₉N₀.₁₄ on 4H-SiC", "family": "amorphous insulators on GaN and silicon carbide", "design": {"channel": "4H-SiC", "host": "Pr", "guest": null, "share": 0.2, "nitrogen": 0.1}, "what": "one cell of amorphous Pr₁O₁.₂₉N₀.₁₄", "formula": "Pr38N6O48", "method": "Quenched from the melt with the learned potential PET-MAD, which also gave the vibrations, and relaxed with its cell in r²SCAN (our DFT code). The gap with vibrations is from one snapshot, so its difference from the gap at rest is noisy. A gap is at Γ. It passes over one filled level for every 20 anions, and up to as many empty ones that are spread over fewer than ten atoms. The optical permittivity is from r²SCAN in VASP.", "check_against_measurements": {"summary": "Barriers for holes were compared with 18 photoemission values from three groups, mostly of simple oxides on GaN. A change of insulator within one group's values was 0.63 eV off, against 1.03 eV for predicting no change, but among the metal oxides alone it was hardly better than predicting no change. Barriers for electrons failed the same check (1.6 eV off, no better than no change), and oxynitrides, the interface's own dipole and the other properties are unchecked.", "properties": {"barrier for holes": {"bar": "missed, with an error in a change of 0.63 eV, where 0.5 was allowed and predicting no change gives 1.03", "least_change_taken_as_resolved": "0.65 eV"}}, "failed": {"barrier for electrons": "an error in a change of 1.63 eV, against a bar of 0.50 and 1.60 for predicting no change"}}, "known_limit": "Against 12 measured cases on GaN and SiC, ten of this method's conduction edges were within about 0.8 eV, as often high as low. MgO's was about 3 eV too low, and that of an oxide of Al and Ti 1.5 eV too high. So a change in the barrier for electrons between insulators was no better than predicting none. Where our DFT code holds a lanthanide's 4f shell in the core, it uses pslibrary's PAW files with an added f projector. That projector was set by agreement with VASP, so a repeat in VASP isn't wholly independent.", "caveats": ["The learned potential treated Pr as La. DFT has Pr with its 4f shell in the core, so the edges leave out any 4f levels.", "By our own rule, a cell is partly crystallised if its cations' strongest Bragg peak is over half a perfect crystal's. Glassy ones have 0.15 to 0.4 of it, and some lie between.", "The hybrid's gaps of these glasses can miss those of real films by about 2 eV either way. Silica's is 9.9 eV against a measured 8.9 (Afanas'ev and Stesmans, 2000), and MgO's barriers on GaN are 2.3 eV for holes and 0.1 for electrons, against a measured 1.2 and 2.8 (Supardan and colleagues, 2019)."], "quench_ps": 13.8, "partly_crystallised": false, "density_g_cm3": 6.12, "optical_permittivity_zz": 4.424, "gap_ev": {"r2scan": 2.677, "hse06": 3.425, "dielectric_dependent_pbe0": 3.967, "dielectric_dependent_pbe0_with_vibrations": 3.939}, "cations": {"Pr": {"anions_around": 5.868, "median_bond_angstrom": 2.433}}, "largest_force_left_ev_angstrom": 0.026, "structure_from_learned_potential": {"lattice_angstrom": [[12.061, 0.0, 0.0], [0.0, 12.061, 0.0], [0.0, 0.0, 12.061]], "sites_fractional": [["Pr", 0.5536, 0.4462, 0.8676], ["Pr", 0.2922, 0.0291, 0.8634], ["N", 0.8657, 0.0773, 0.4346], ["O", 0.38, 0.1844, 0.2415], ["Pr", 0.4227, 0.221, 0.0594], ["O", 0.5705, 0.1, 0.4092], ["Pr", 0.6796, 0.4822, 0.1121], ["O", 0.8136, 0.0456, 0.8978], ["Pr", 0.9018, 0.6748, 0.6264], ["Pr", 0.2615, 0.0459, 0.3151], ["O", 0.0314, 0.4888, 0.9938], ["O", 0.2337, 0.4506, 0.5089], ["Pr", 0.8514, 0.5158, 0.3786], ["Pr", 0.7789, 0.1842, 0.0358], ["O", 0.2704, 0.7242, 0.7635], ["O", 0.2352, 0.1882, 0.9885], ["O", 0.038, 0.756, 0.9864], ["Pr", 0.9456, 0.8774, 0.8757], ["O", 0.6801, 0.0738, 0.6457], ["N", 0.72, 0.3515, 0.9664], ["Pr", 0.3127, 0.3119, 0.7985], ["O", 0.5117, 0.6236, 0.5259], ["O", 0.5235, 0.3713, 0.1723], ["O", 0.909, 0.3216, 0.7253], ["N", 0.5478, 0.6068, 0.0425], ["O", 0.2365, 0.4318, 0.242], ["N", 0.7555, 0.8089, 0.7132], ["O", 0.2981, 0.8944, 0.9934], ["Pr", 0.6766, 0.6937, 0.8501], ["O", 0.264, 0.7012, 0.5026], ["Pr", 0.8212, 0.2212, 0.58], ["Pr", 0.7202, 0.0003, 0.3327], ["Pr", 0.8606, 0.4548, 0.8648], ["Pr", 0.2189, 0.7895, 0.1416], ["Pr", 0.5972, 0.2675, 0.3225], ["Pr", 0.8517, 0.9544, 0.6109], ["O", 0.1254, 0.9523, 0.4623], ["N", 0.7808, 0.6106, 0.2239], ["O", 0.4949, 0.364, 0.4471], ["Pr", 0.4125, 0.7445, 0.9191], ["O", 0.9678, 0.2174, 0.0376], ["Pr", 0.6325, 0.0082, 0.8278], ["Pr", 0.1387, 0.6144, 0.8722], ["O", 0.6111, 0.813, 0.336], ["O", 0.3056, 0.1517, 0.4793], ["O", 0.2697, 0.0084, 0.6727], ["O", 0.1505, 0.2412, 0.723], ["O", 0.9701, 0.4237, 0.2423], ["O", 0.0741, 0.0136, 0.8956], ["Pr", 0.6462, 0.7661, 0.5326], ["Pr", 0.3851, 0.5217, 0.1276], ["O", 0.9629, 0.0955, 0.6729], ["O", 0.1101, 0.1886, 0.2432], ["O", 0.8062, 0.62, 0.9765], ["O", 0.7511, 0.1734, 0.2268], ["O", 0.4592, 0.404, 0.7044], ["N", 0.4664, 0.1242, 0.8743], ["Pr", 0.6797, 0.7619, 0.167], ["O", 0.8471, 0.8195, 0.4746], ["Pr", 0.1952, 0.8408, 0.6199], ["O", 0.0043, 0.564, 0.4947], ["O", 0.2757, 0.6392, 0.0148], ["Pr", 0.1033, 0.3614, 0.1219], ["Pr", 0.9484, 0.6279, 0.1124], ["Pr", 0.0741, 0.4199, 0.6251], ["O", 0.5831, 0.8488, 0.9232], ["Pr", 0.9998, 0.1852, 0.8315], ["O", 0.9915, 0.5585, 0.7481], ["O", 0.342, 0.8899, 0.2647], ["O", 0.7062, 0.5093, 0.757], ["Pr", 0.9357, 0.2258, 0.3221], ["O", 0.7493, 0.3498, 0.4397], ["Pr", 0.3548, 0.5816, 0.6471], ["O", 0.0113, 0.8288, 0.6988], ["Pr", 0.1265, 0.1214, 0.5648], ["O", 0.7484, 0.5971, 0.5248], ["O", 0.2225, 0.4749, 0.7574], ["O", 0.8245, 0.888, 0.206], ["O", 0.319, 0.6549, 0.2595], ["Pr", 0.6111, 0.4652, 0.5699], ["Pr", 0.9814, 0.8721, 0.3359], ["Pr", 0.475, 0.067, 0.5674], ["Pr", 0.4169, 0.7664, 0.3846], ["O", 0.0625, 0.7081, 0.2588], ["Pr", 0.1683, 0.5815, 0.3729], ["O", 0.3851, 0.3866, 0.9645], ["O", 0.1146, 0.9454, 0.2099], ["O", 0.4763, 0.8875, 0.5404], ["O", 0.4951, 0.6253, 0.7906], ["Pr", 0.1008, 0.0762, 0.0788], ["O", 0.0045, 0.2775, 0.4978], ["Pr", 0.32, 0.3248, 0.3874]]}, "structure_after_r2scan": {"lattice_angstrom": [[11.559, -0.155, -0.202], [-0.155, 12.319, 0.532], [-0.202, 0.532, 11.853]], "sites_fractional": [["Pr", 0.5564, 0.4778, 0.881], ["Pr", 0.3125, 0.0487, 0.8996], ["N", 0.8334, 0.0936, 0.4529], ["O", 0.2921, 0.215, 0.2145], ["Pr", 0.436, 0.2429, 0.0863], ["O", 0.552, 0.0922, 0.3792], ["Pr", 0.6923, 0.4814, 0.1338], ["O", 0.8246, 0.0483, 0.9143], ["Pr", 0.9296, 0.6768, 0.6199], ["Pr", 0.2034, 0.0496, 0.303], ["O", 0.0577, 0.4679, 0.9867], ["O", 0.2517, 0.4462, 0.5069], ["Pr", 0.848, 0.523, 0.3844], ["Pr", 0.7314, 0.1913, 0.0269], ["O", 0.2963, 0.7183, 0.757], ["O", 0.231, 0.2139, 0.9662], ["O", 0.0268, 0.7406, 0.9696], ["Pr", 0.9676, 0.8844, 0.8405], ["O", 0.6419, 0.1011, 0.6697], ["N", 0.6797, 0.3614, 0.9933], ["Pr", 0.3129, 0.3353, 0.8107], ["O", 0.5184, 0.6116, 0.5127], ["O", 0.5095, 0.3732, 0.2282], ["O", 0.9159, 0.3068, 0.734], ["N", 0.5515, 0.611, 0.0507], ["O", 0.2165, 0.4388, 0.2396], ["N", 0.8045, 0.8078, 0.7015], ["O", 0.332, 0.8824, 0.9773], ["Pr", 0.7169, 0.6929, 0.8437], ["O", 0.2654, 0.7133, 0.4961], ["Pr", 0.8119, 0.1954, 0.6116], ["Pr", 0.7084, 0.9966, 0.3273], ["Pr", 0.8711, 0.4236, 0.8776], ["Pr", 0.2081, 0.8034, 0.1191], ["Pr", 0.6259, 0.2643, 0.355], ["Pr", 0.9261, 0.9462, 0.5532], ["O", 0.1172, 0.9695, 0.4874], ["N", 0.8017, 0.6524, 0.2188], ["O", 0.5051, 0.2957, 0.4944], ["Pr", 0.4315, 0.7425, 0.9105], ["O", 0.9396, 0.2415, 0.0025], ["Pr", 0.6415, 0.0071, 0.8493], ["Pr", 0.1406, 0.6235, 0.8557], ["O", 0.6017, 0.8211, 0.3265], ["O", 0.2921, 0.151, 0.4565], ["O", 0.306, 0.0325, 0.6999], ["O", 0.1615, 0.2533, 0.7221], ["O", 0.8803, 0.4158, 0.2328], ["O", 0.0831, 0.005, 0.9443], ["Pr", 0.6497, 0.7573, 0.534], ["Pr", 0.3749, 0.5346, 0.1325], ["O", 0.971, 0.0656, 0.6954], ["O", 0.0467, 0.1604, 0.2191], ["O", 0.8088, 0.5703, 0.98], ["O", 0.746, 0.1699, 0.22], ["O", 0.4657, 0.4246, 0.7155], ["N", 0.5145, 0.1174, 0.9537], ["Pr", 0.6552, 0.7669, 0.1446], ["O", 0.826, 0.8324, 0.4407], ["Pr", 0.2507, 0.8568, 0.6193], ["O", 0.0125, 0.5683, 0.4803], ["O", 0.2752, 0.6501, 0.0059], ["Pr", 0.1327, 0.3108, 0.1014], ["Pr", 0.9694, 0.5877, 0.1], ["Pr", 0.0724, 0.4146, 0.6234], ["O", 0.6268, 0.8297, 0.937], ["Pr", 0.0238, 0.1745, 0.8482], ["O", 0.9825, 0.544, 0.7458], ["O", 0.312, 0.9174, 0.2448], ["O", 0.7146, 0.4967, 0.7605], ["Pr", 0.9216, 0.24, 0.3308], ["O", 0.7595, 0.356, 0.4725], ["Pr", 0.3642, 0.5892, 0.6368], ["O", 0.0647, 0.8055, 0.702], ["Pr", 0.1468, 0.1353, 0.5832], ["O", 0.7604, 0.6038, 0.5298], ["O", 0.2199, 0.4862, 0.75], ["O", 0.8068, 0.9176, 0.1735], ["O", 0.3287, 0.675, 0.2481], ["Pr", 0.6212, 0.4576, 0.5881], ["Pr", 0.929, 0.7977, 0.283], ["Pr", 0.4703, 0.083, 0.5559], ["Pr", 0.4077, 0.8011, 0.3683], ["O", 0.0716, 0.6816, 0.2337], ["Pr", 0.1879, 0.5839, 0.3699], ["O", 0.384, 0.4016, 0.9841], ["O", 0.0696, 0.9212, 0.2024], ["O", 0.4486, 0.8903, 0.5414], ["O", 0.5349, 0.658, 0.7681], ["Pr", 0.956, 0.0367, 0.0947], ["O", 0.0277, 0.2742, 0.4956], ["Pr", 0.3323, 0.3262, 0.381]]}, "run_times": ["r²SCAN and HSE06 on the channel's crystal in our DFT code (8 atoms): 8 s on 16 vCPUs (Intel Xeon).", "melt, quench and vibrations of the glass with PET-MAD, 6 runs (92 atoms): 1,546 to 1,641 s each on 4 vCPUs (AMD EPYC).", "r²SCAN relaxation of the glass in our DFT code, 6 runs (92 atoms): 495 to 976 s each on 16 vCPUs (Intel Xeon).", "levels of the glass in our DFT code, once with HSE06 and twice with dielectric-dependent PBE0, 6 runs (92 atoms): 332 to 508 s each on 16 vCPUs (AMD EPYC, Intel Xeon).", "melt and quench of the insulator on the channel with PET-MAD, 10 runs (267 atoms): 867 to 1,894 s each on 16 vCPUs (AMD EPYC, Intel Xeon).", "r²SCAN relaxation of the stack in our DFT code, 10 runs (363 atoms): 298 to 658 s each on 16 vCPUs (AMD EPYC, Intel Xeon)."]}